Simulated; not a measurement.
{"formula": "BaGaAlTe4", "space_group": "P4/nbm", "property": "point defect", "of": {"defect": "Si on Ga's site"}, "method": {"name": "r²SCAN+rVV10 supercell at one k-point, searched from several starting structures in PBEsol, corrected for its size, and set against HSE06's band edges", "program": "VASP 6.6.1, with our DFT code for the band edges and the permittivity, and pydefect 0.10.1 for the correction"}, "notes": ["Charges from +1 to −1 were calculated, in a supercell of 56 atoms whose images lie 13.4 Å apart. There, at one mean-value k-point, away from Γ, VASP relaxed ten defect structures with PBEsol, and then, with r²SCAN+rVV10, the best at each charge that the defect held. A relaxation stops, often at its first step in the second functional, once it is predicted to gain under 4 meV more in the first or 8 meV in the second, and that gain is counted. One that runs out of steps may have up to 50 meV left. The size correction (after Kumagai and Oba) uses a static permittivity of 9.3 to 11.8 by axis.", "Only the nearest neighbours are listed, so longer bonds may be left out.", "The remaining notes are on the crystal's structure and ground state.", "The gap in r²SCAN+rVV10 is typically 20 to 30% too narrow, by our tests.", "With spin–orbit coupling a gap in r²SCAN+rVV10 is usually too narrow, so it needn't be nearer the real one than the gap without."], "caution": "Some of these results are doubtful; see the notes after them.", "values": {"host_band_gap_eV": 1.67, "stable_charges": [1, 0], "transition_levels": [{"charges": "+1/0", "above_valence_band_eV": 1.55, "below_conduction_band_eV": 0.12}], "formation_energy_with_fermi_level_at_valence_band_top_eV": {"+1": -0.69, "0": 0.85, "-1": 2.69}, "formation_energy_with_fermi_level_in_mid_gap_eV": 0.14, "growth_for_these_energies": {"favours_the_defect": "most", "chemical_potentials_from_elements_at_0_K_eV": {"Si": 0.0, "Ga": -0.79}, "in_equilibrium_with": ["solid BaAl₂Te₄ from the Materials Project", "solid Si₂Te₃ from our own calculations", "solid Ba₂Si₂Te₅ (structure by analogy)"]}, "unpaired_electrons": {"+1": 0, "0": 1}}, "structure": {"origin_choice": 2, "cell": {"a": 8.511, "c": 6.724}, "sites": [["Ba", "2a", 0.25, 0.25, 0], ["Ga", "2c", 0.75, 0.25, 0], ["Al", "2d", 0.75, 0.25, 0.5], ["Te", "8m", 0.0812, 0.9188, 0.2525]], "relaxed_in": "r²SCAN+rVV10", "starting_structure": "a calculated one, made by putting other elements into a structure from the Materials Project or the Crystallography Open Database and relaxing it with the learned potential PET-OMat"}, "ground_state": {"method": "r²SCAN+rVV10", "program": "our DFT code", "energy_above_hull_meV_per_atom": 0, "magnetic_order": "none"}, "notes_on_the_results": {"notes": ["Aligned by the mean electrostatic potential, HSE06's valence-band top lies 0.20 eV below r²SCAN+rVV10's, and its conduction-band bottom 0.17 eV above r²SCAN+rVV10's, whose gap is 1.29 eV with the supercell's settings. These values leave out spin–orbit coupling, which narrows the ground state's gap by 0.25 eV. Unless it is said below, a deep level stays put while those edges move, so its depth changes by that edge's shift.", "No negative state was found to be stable in the gap (though the crossing (0/−1) lies only 0.17 eV inside the conduction band).", "At a charge of +1, it has 4 Te at 2.55 Å, where Ga had 4 Te at 2.65 Å. At a charge of 0, with one unpaired electron and 57% of the atoms' spin on one Si and four Te, it has 4 Te at 2.62 Å, where Ga had 4 Te at 2.65 Å.", "These further numbers aren't settled. At a charge of 0 the search for a trapped electron found one that is bound by 0.22 eV, but only 21% of it lies on its leading atom. The distortion that traps the electron costs 0.28 eV, so that its light would peak at 1.17 eV.", "With the Fermi level less than 0.69 eV above the valence-band top its energy is below zero, so it would form until it had pushed the Fermi level back."], "on_the_method": {"known_error": "Twenty donors' levels were 0.15 eV from measured ones on average, but the seven deeper than 0.1 eV were 0.4 off and the worst 1.4; formation energies were 0.5 eV off for Schottky and Frenkel pairs, nearly all in halides, and a like calculation of neutral oxygen vacancies was 0.8 eV off."}}, "run_times": {"this_property": ["Our DFT code, r²SCAN single point, 2 runs (14 atoms): 13 s (24 k-points) and 21 s (72 k-points) on 4 vCPUs (AMD EPYC).", "Our DFT code, r²SCAN single point with band energies (14 atoms, 24 k-points, bands at 34 k-points): 16 s on 16 vCPUs (AMD EPYC).", "Our DFT code, r²SCAN single point with band energies, 2 runs (14 atoms, 24 k-points): 19 s (bands at 11 k-points) and 19 s (bands at 8 k-points) on 4 vCPUs (AMD EPYC).", "Our DFT code, HSE06 single point with band energies (14 atoms, 36 k-points, bands at 1 k-point): 3.0 min on 16 vCPUs (AMD EPYC).", "Our DFT code, r²SCAN single point with band energies (14 atoms, 54 k-points, bands at 4 k-points): 16 s on 4 vCPUs (AMD EPYC).", "Our DFT code, r²SCAN DFPT Γ-point phonons, permittivity and Born charges with their ground state (14 atoms, 54 k-points, further k-points of its own for the field's response): 78 s on 16 vCPUs (AMD EPYC).", "pydefect, finite-size charge corrections, 15 runs: 2 to 3 s each on 4 vCPUs, summing to 34 s.", "Its runs, timed or not, include those on the perfect crystal, and any on an element, but not those behind its hull of competing phases."]}}